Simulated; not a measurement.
{"formula": "Li2PtH6", "space_group": "Fm-3m", "property": "point defect", "of": {"defect": "Li vacancy"}, "method": {"name": "r²SCAN supercell at one k-point, searched from several starting structures in PBEsol, corrected for its size, and set against HSE06's band edges", "program": "VASP 6.6.1, with our DFT code for the band edges and the permittivity, and pydefect 0.10.1 for the correction"}, "notes": ["Charges from +1 to −1 were calculated, in a supercell of 72 atoms whose images lie 9.5 Å apart. There, at one mean-value k-point, away from Γ, VASP relaxed seven defect structures with PBEsol, and then, with r²SCAN, the best at each charge that the defect held. A relaxation stops, often at its first step in the second functional, once it is predicted to gain under 4 meV more in the first or 8 meV in the second, and that gain is counted. One that runs out of steps may have up to 50 meV left. The size correction (after Kumagai and Oba) uses a static permittivity of 12.3.", "The band edges are HSE06's, by our DFT code, 3.9 eV apart. Aligned by the mean electrostatic potential, HSE06's valence-band top lies 0.37 eV below r²SCAN's, and its conduction-band bottom 0.23 eV above r²SCAN's, whose gap is 3.30 eV with the supercell's settings. These values leave out spin–orbit coupling, which narrows the ground state's gap by 0.06 eV. Unless it is said below, a deep level stays put while those edges move, so its depth changes by that edge's shift.", "The remaining notes are on the crystal's structure and ground state.", "The gap in r²SCAN is typically 20 to 30% too narrow, by our tests."], "caution": "Some of these results are doubtful; see the notes after them.", "values": {"stable_charges": null, "transition_levels": null, "formation_energy_with_fermi_level_at_valence_band_top_eV": null, "formation_energy_with_fermi_level_in_mid_gap_eV": null}, "structure": {"cell": {"a": 6.692}, "sites": [["Li", "8c", 0.25, 0.25, 0.25], ["Pt", "4a", 0, 0, 0], ["H", "24e", 0.2436, 0, 0]], "relaxed_in": "r²SCAN", "starting_structure": "a calculated one from the Materials Project"}, "ground_state": {"method": "r²SCAN", "program": "our DFT code", "energy_above_hull_meV_per_atom": 0, "magnetic_order": "none"}, "notes_on_the_results": {"notes": ["The defect's levels aren't settled, since at a charge of +1 the whole cell rearranged. Started from the same rearrangement, the perfect supercell gains nothing that matters in PBEsol, so the rearrangement is the defect's own, and reaches too far for this cell.", "The study goes on without counting those runs of the defect, so none of the numbers below is settled. As the Fermi level rises through the gap, the defect's charge goes from 0 to −1. (0/−1) lies 0.25 eV above the valence-band top and 3.65 eV below the conduction-band bottom. At a charge of 0 the hole has a wide orbital made of the band's own states, so that hole's energy is counted from the valence-band top, and moves with it from r²SCAN to HSE06. But one of the defect's orbitals is on the border between those that move with their band edge and those that don't, which leaves its donor level (between 3.41 and 3.90 eV below the conduction-band bottom) unsettled.", "At a charge of −1, its 12 nearest H (at first 2.37 Å away) move by under 0.05 Å on average. At a charge of 0, with one unpaired electron, its 12 nearest H (at first 2.37 Å away) move by up to 0.2 Å outwards and 0.2 Å inwards.", "Formation energy, not settled: 1.90 eV with the Fermi level in mid-gap (3.60 eV at the valence-band top and −0.05 eV at the conduction-band bottom), with a chemical potential, counted from the element at 0 K, of −1.20 eV for Li, in equilibrium with solid Li₂PtH₄ from our own calculations and solid LiPt₃ from Alexandria. By these energies the crystal can't form from H₂ at 1000 K and 1 bar (−0.71 eV for H), so the growth that needs the least of that gas is taken, whether or not it is the best. Under the conditions that favour it least, it costs 0.46 eV more. Where the energy is below zero, the defect would form until it had moved the Fermi level.", "At a charge of 0 the defect can capture an electron from the conduction-band bottom, which frees 3.65 eV. Its luminescence isn't settled, since its levels aren't, so these numbers are only for information. The atoms then move, by 1.2 amu^½ Å in mass-weighted distance, and give 0.51 eV to phonons, so the emission peaks at 3.14 eV. Of that relaxation, 0.36 eV is the correction for the cell's size, mostly for the ions' polarisation beyond it. The motion and its forces are only those within the cell. By the forces that set off that motion, the phonons' mean energy is 88 meV, and so the Huang–Rhys factor is 5.8. That makes the band 0.50 eV wide at half its height in the cold, and 0.52 eV at 300 K. The two states' parabolas cross 4.8 eV up, which is the classical barrier to capture without light. Any error in HSE06's gap passes into these energies.", "At a charge of +1 at least one starting structure didn't settle, or rearranged the whole cell, and is left out. This method has missed carriers that trap themselves on low-spin Co in its oxides, so it may miss one on Pt here, and a level near a band edge may in truth be deeper. Not every starting structure settled in the search for a distortion that traps a hole at a charge of −1, so a lower state at a charge of 0 may have been missed.", "These further numbers aren't settled. Another state at a charge of +1 isn't counted, since the whole cell rearranged. If it is counted, then by r²SCAN's own states, at +1, 0 and −1, (+1/−1) lies 1.89 eV below the conduction-band bottom. The formation energy in mid-gap is then 1.78 eV, under the conditions of growth that favour the defect most. At a charge of 0 the search for a trapped hole found one that is bound by 1.56 eV, but without the hole that structure relaxes in PBEsol to 0.10 eV below the counted one at −1."], "on_the_method": {"known_error": "This sort of defect wasn't checked systematically, but donors' levels deeper than 0.1 eV were 0.4 eV from measured ones on average, and anion vacancies' 0.6 eV; formation energies were 0.5 eV off for Schottky and Frenkel pairs, nearly all in halides, and a like calculation of neutral oxygen vacancies was 0.8 eV off."}}, "run_times": {"this_property": ["Our DFT code, HSE06 single point with band energies (9 atoms, 4×4×4 k-mesh, bands at 2 k-points): 4 s on 16 vCPUs (Intel Xeon).", "Our DFT code, r²SCAN single point with band energies (9 atoms, 6×6×6 k-mesh, bands at 4 k-points): 3 s on 4 vCPUs (AMD EPYC).", "Our DFT code, r²SCAN DFPT Γ-point phonons, permittivity and Born charges with their ground state (9 atoms, 5×5×5 k-mesh, 6×6×6 k-mesh for the field's response in a reduced basis, 10×10×10 k-mesh for the sum of the electric susceptibility): 71 s on 4 vCPUs (Intel Xeon).", "pydefect, finite-size charge corrections, 12 runs: 2 to 3 s each on 4 vCPUs (AMD EPYC), summing to 26 s.", "Its runs, timed or not, include those on the perfect crystal, and any on an element, but not those behind its hull of competing phases."]}}